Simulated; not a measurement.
{"formula": "YInSeS", "space_group": "P-6m2", "property": "phonon spectrum", "method": {"name": "harmonic phonons by finite displacements in r²SCAN+rVV10", "program": "The DFT code for the forces and phonopy 4.13 for the interpolation, with our own scripts for the force constants and sums", "known_error": "In our tests of r²SCAN on insulators without moments, the highest optical frequency at Γ, without any longitudinal shift, was typically 1.3% from the measured one (91 crystals) and the entropy at 298 K 1.2% (62), with nine in ten within about 6 and 4%, but one soft polar mode was 30% too low."}, "notes": ["The force constants are from frozen waves at 4 distinct wavevectors, on a superlattice that is at least 8 Å across.", "The LO–TO splitting is from Born charges and ε∞ found by perturbation theory with r²SCAN.", "The optical frequencies at Γ are without the shift of the longitudinal modes.", "On a superlattice under 10 Å across the displacements may be off by 5% or more, since it has few of the long waves on which they rest.", "The sums over the modes are given whether or not the crystal survives to each temperature, and leave out anharmonicity and thermal expansion.", "An instability between the calculated wavevectors could be missed, as could a weak one to a uniform strain.", "The Debye temperature is that of a Debye spectrum with the same mean frequency, and can lie far from the usual one, which rests on the sound waves.", "The dispersion's lines are in the reciprocal axes of the conventional cell, and run from Γ up to the wave that doubles the primitive cell. A point with * is interpolated, which is least sure for the lowest branches, and can make a real mode imaginary. At ζ = 0 the longitudinal modes have their shift for that direction. On a superlattice under 10 Å across, a low mode with * can be off by half or more, as one was in our test of HfVGe."], "caution": "The crystal's structure or ground state is in some doubt; see the notes after the results.", "structure": {"cell": {"a": 4.017, "c": 15.207}, "sites": [["Y", "2g", 0, 0, 0.2426], ["In", "1c", "1/3", "2/3", 0], ["In", "1f", "2/3", "1/3", 0.5], ["Se", "2h", "1/3", "2/3", 0.3517], ["S", "2i", "2/3", "1/3", 0.1453]], "relaxed_in": "r²SCAN+rVV10", "starting_structure": "a calculated one from the Open Quantum Materials Database"}, "values": {"has_imaginary_modes": false, "highest_frequency_cm-1": 289, "optical_frequencies_at_gamma_cm-1": [36, 36, 39, 39, 48, 48, 66, 80, 96, 141, 141, 142, 142, 199, 199, 200, 201, 203, 203, 242, 287], "highest_longitudinal_frequency_at_gamma_cm-1": 289, "frequencies_at_zone_boundary_cm-1": {"M": [11, 29, 44, 47, 54, 64, 83, 91, 93, 95, 127, 134, 141, 144, 161, 163, 182, 188, 195, 204, 208, 228, 236, 248], "L": [18, 26, 44, 47, 59, 59, 88, 89, 93, 93, 127, 134, 142, 143, 161, 163, 182, 187, 195, 203, 210, 227, 236, 248], "A": [22, 22, 23, 23, 43, 43, 45, 47, 48, 48, 116, 122, 141, 141, 142, 142, 199, 199, 201, 203, 203, 203, 287, 288]}, "dispersion_cm-1": {"(ζ, 0, 0)": {"ζ = 0": [0, 0, 0, 36, 37, 39, 39, 48, 58, 66, 80, 96, 141, 142, 142, 152, 199, 200, 201, 203, 203, 242, 268, 287], "ζ = 1/8*": [21, 31, 38, 42, 44, 54, 55, 67, 69, 70, 76, 83, 139, 141, 151, 162, 191, 193, 199, 203, 216, 242, 262, 274], "ζ = 1/4*": [26, 39, 41, 43, 55, 56, 74, 79, 81, 83, 109, 112, 137, 139, 163, 172, 180, 180, 197, 204, 218, 229, 244, 265], "ζ = 3/8*": [21, 36, 42, 46, 49, 60, 86, 88, 92, 92, 130, 130, 139, 141, 162, 165, 181, 185, 196, 204, 205, 222, 242, 255], "ζ = 1/2": [11, 29, 44, 47, 54, 64, 83, 91, 93, 95, 127, 134, 141, 144, 161, 163, 182, 188, 195, 204, 208, 228, 236, 248]}, "(ζ, ζ, 0)": {"ζ = 0": [0, 0, 0, 36, 37, 39, 39, 48, 58, 66, 80, 96, 141, 142, 142, 152, 199, 200, 201, 203, 203, 242, 268, 287], "ζ = 1/6*": [25, 36, 42, 48, 49, 57, 83, 85, 90, 93, 114, 115, 140, 141, 164, 167, 176, 176, 198, 208, 218, 226, 242, 257], "ζ = 1/4*": [17, 26, 45, 47, 55, 59, 85, 86, 118, 118, 123, 127, 147, 148, 157, 164, 174, 176, 201, 213, 215, 223, 231, 237], "ζ = 1/3*": [11, 13, 49, 50, 55, 61, 79, 82, 122, 126, 133, 134, 155, 157, 159, 159, 169, 173, 201, 217, 220, 220, 221, 224], "ζ = 1/2": [11, 29, 44, 47, 54, 64, 83, 91, 93, 95, 127, 134, 141, 144, 161, 163, 182, 188, 195, 204, 208, 228, 236, 248]}, "(0, 0, ζ)": {"ζ = 0": [0, 0, 0, 36, 36, 39, 39, 48, 48, 80, 96, 131, 141, 141, 142, 142, 199, 199, 200, 203, 203, 204, 287, 289], "ζ = 1/8*": [6, 6, 12, 34, 34, 40, 40, 48, 48, 75, 100, 131, 141, 141, 142, 142, 199, 199, 200, 203, 203, 204, 287, 289], "ζ = 1/4*": [12, 12, 23, 31, 31, 42, 42, 48, 48, 66, 106, 128, 141, 141, 142, 142, 199, 199, 200, 203, 203, 204, 287, 289], "ζ = 3/8*": [17, 17, 27, 27, 34, 42, 42, 48, 48, 56, 112, 125, 141, 141, 142, 142, 199, 199, 201, 203, 203, 203, 287, 288], "ζ = 1/2": [22, 22, 23, 23, 43, 43, 45, 47, 48, 48, 116, 122, 141, 141, 142, 142, 199, 199, 201, 203, 203, 203, 287, 288]}}, "density_of_states": {"bin_width_cm-1": 20, "percent_of_modes": [2, 7, 15, 4, 11, 4, 9, 7, 12, 7, 10, 6, 4, 1, 0]}, "mean_frequency_cm-1": 131, "mean_frequency_by_element_cm-1": {"Y": 146, "In": 48, "Se": 129, "S": 202}, "debye_temperature_of_the_mean_frequency_K": 252, "widest_gap_cm-1": 0, "zero_point_energy_meV_per_atom": 24.4, "vibrational_free_energy_meV_per_atom": {"50 K": 23, "100 K": 16, "200 K": -11, "298 K": -49, "600 K": -209, "1000 K": -482}, "vibrational_entropy_J_per_K_mol_atoms": {"50 K": 8.0, "100 K": 18.1, "200 K": 32.5, "298 K": 41.8, "600 K": 58.9, "1000 K": 71.5}, "isochoric_heat_capacity_J_per_K_mol_atoms": {"50 K": 10.7, "100 K": 18.2, "200 K": 22.8, "298 K": 23.9, "600 K": 24.7, "1000 K": 24.8}, "isochoric_specific_heat_at_298_K_J_per_g_K": 0.304, "mean_on_site_force_constant_N_per_m": {"Y": 129, "In": 19, "Se": 85, "S": 81}, "rms_displacement_along_one_axis_at_298_K_Å": {"Y": 0.095, "In": 0.239, "Se": 0.098, "S": 0.102}, "rms_displacement_along_one_axis_at_0_K_Å": {"Y": 0.04, "In": 0.062, "Se": 0.044, "S": 0.054}, "rms_displacement_by_axis_at_298_K_Å": {"Y": {"c": 0.114, "perpendicular to c": 0.083}, "In": {"c": 0.341, "perpendicular to c": 0.166}, "Se": {"c": 0.102, "perpendicular to c": 0.096}, "S": {"c": 0.104, "perpendicular to c": 0.101}}}, "ground_state": {"method": "r²SCAN+rVV10", "program": "dft", "energy_above_hull_meV_per_atom": 73, "magnetic_order": "none"}, "notes_on_the_results": {"notes": ["The zone's boundary is listed only where a wave doubles the cell. The softest mode there has 97% of its kinetic energy on In, and moves the atoms mostly along c. In moves furthest.", "The spectrum has no gap wider than 6 cm⁻¹.", "The remaining notes are on the crystal's structure and ground state.", "At its size, the gap in r²SCAN+rVV10 is typically 20 to 40% too narrow, by our tests, and can be under half the real one."]}, "run_times": {"this_property": ["r²SCAN+rVV10 single point (8 atoms, 400 k-points): 18 s on 4 vCPUs (AMD EPYC).", "r²SCAN+rVV10 single point, 31 runs: from 12 s (8 atoms, 400 k-points) to 49 s (16 atoms, 200 k-points) on 16 vCPUs (AMD EPYC), summing to 16 min.", "r²SCAN DFPT permittivity and Born charges with their ground state (8 atoms, 98 k-points, further k-points of its own for the field's response): 17 s on 16 vCPUs (AMD EPYC).", "phonopy, phonon spectrum and thermal properties from given force constants (8 atoms): 3 s on 4 vCPUs (Intel Xeon).", "phonopy, phonon density of states from given force constants (8 atoms): 3 s on 4 vCPUs (Intel Xeon).", "phonopy, phonon dispersion from given force constants (8 atoms): 2 s on 4 vCPUs (Intel Xeon).", "Together these used 4.4 vCPU-hours."]}}